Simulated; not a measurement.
{"formula": "NpSeBr9", "space_group": "P2_1/m", "property": "magnetic ground state among collinear orders", "method": {"name": "r²SCAN+rVV10", "program": "dft", "known_error": "On compounds of Ce, Yb and the actinides in our tests, it told rightly whether a magnet has a net moment or is an antiferromagnet in 29 of 41, and gave moments to 30 of 43 that have no magnetic order."}, "notes": ["The moments are spins alone, and a site's is that within a sphere whose radius is about 0.4 of its atom's shortest bond.", "A label such as Br2 counts that element's sites, in the structure's order.", "The values with spin–orbit coupling rest on a further run, with no atom moved and the spins started along c. All the others leave it out. A small change in an actinide's spin doesn't show that the coupling matters little.", "A partly filled 5f shell has several states in r²SCAN, and a calculation can end in one that is up to 0.1 eV per atom above the lowest, with another gap and another ranking of the magnetic orders.", "The moments on neptunium are the spins alone, without the orbital moment, which opposes the spin and is usually as large or larger. The real moments on neptunium, and their order, may be quite different, or they may vanish.", "r²SCAN puts the filled 5f levels of neptunium too high and the empty ones too low, so the real gap may be much wider than r²SCAN's, as it was by 1.5 to 2 eV in our tests of three dioxides.", "With spin–orbit coupling a gap in r²SCAN+rVV10 is usually too narrow, so it needn't be nearer the real one than the gap without."], "caution": "Some of these results are doubtful; see the notes after them.", "values": {"magnetic_order": "ferromagnetic", "kind_of_order_is_decided_in_this_method": false, "net_moment_μB_per_formula_unit": 2.0, "magnetisation_T": 0.064, "site_moments_μB": {"Np": 2.34, "Br2": -0.07, "Br3": -0.09, "Br4": -0.07, "Br5": -0.08}, "with_spin_orbit": {"sizes_of_spin_moments_μB": {"Np": 2.16}, "net_spin_moment_μB_per_formula_unit": 1.91}, "without_it_on_the_same_k_points": {"sizes_of_spin_moments_μB": {"Np": 2.34}, "net_spin_moment_μB_per_formula_unit": 2.0}, "list_of_orders": [{"order": "spins opposed in none of the Np–Np pairs at 6.64 Å, all at 6.88 Å and all at 8.83 Å", "energy_meV_per_magnetic_atom": -1.6}, {"order": "spins opposed in all of the Np–Np pairs at 6.64 Å, all at 6.88 Å and none at 8.83 Å", "energy_meV_per_magnetic_atom": -1.5}, {"order": "spins opposed in all of the Np–Np pairs at 6.64 Å, none at 6.88 Å and none at 8.83 Å", "energy_meV_per_magnetic_atom": -1.3}, {"order": "spins opposed in none of the Np–Np pairs at 6.64 Å, none at 6.88 Å and all at 8.83 Å", "energy_meV_per_magnetic_atom": -1.2}, {"order": "parallel spins", "energy_meV_per_magnetic_atom": 0}]}, "structure": {"cell": {"a": 6.642, "b": 11.427, "c": 9.942, "beta": 103.96}, "sites": [["Np", "2e", 0.1556, 0.25, 0.1897], ["Se", "2e", 0.278, 0.25, 0.5881], ["Br", "2e", 0.0013, 0.25, 0.697], ["Br", "2e", 0.5367, 0.25, 0.3697], ["Br", "2e", 0.7802, 0.25, 0.0257], ["Br", "4f", 0.0399, 0.0854, 0.353], ["Br", "4f", 0.2785, 0.083, 0.0418], ["Br", "4f", 0.4736, 0.0939, 0.7063]], "relaxed_in": "r²SCAN+rVV10", "starting_structure": "a guess, made by putting other elements into another crystal's structure, and relaxing or resizing it with learned potentials"}, "ground_state": {"method": "r²SCAN+rVV10", "program": "dft", "energy_above_hull_meV_per_atom": 19}, "notes_on_the_results": {"notes": ["By their coarse meshes of k-points, the list's energies can be several meV off.", "The crystal's relaxation moved far from the starting structure.", "The magnetic order is undecided, since the orders that were compared may have ended in different structures or states. The values are for the one that ends lowest.", "This is the lowest state found from 16 collinear starts. The list's distances and energies, per Np, are from rougher runs with fewer k-points, on the structure relaxed from parallel spins. With the two compared states relaxed and with the full k-points, the best other state lies 15.3 meV per Np higher. The list leaves out further states, from −0.8 up.", "The spins lie far apart for so large a coupling. So the final difference probably comes from a distortion or a state that only one of the orders reached.", "The search for the band edges with spin–orbit coupling has an SCF of its own, which ended 4 meV per atom below a first run's. So the values with the coupling are the search's."]}}